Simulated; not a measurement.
{"formula": "Cu2MgSnSe4", "space_group": "Pmn2_1", "property": "Mössbauer parameters", "of": {"nucleus": "119Sn"}, "method": {"name": "r²SCAN", "program": "dft", "known_error": "In our tests its isomer shifts missed 27 measured ones by 0.12 mm/s on average, and its splittings were typically a quarter off, and too large for tin(II)."}, "notes": ["The parameters are for atoms at rest. Velocities are for the γ ray of 23.87 keV. The splitting has the sign of eQVzz, for the excited level's tabulated quadrupole moment Q of −132 mb (Stone, IAEA, INDC(NDS)-0833, 2021).", "The isomer shift is against CaSnO₃ or SnO₂, from the density at the nucleus by a straight line that is fitted to the measured shifts of 27 sites. How well it ranks similar crystals hasn't been tested.", "Spin–orbit coupling is left out, which can move the gradients at and beside Sn. In our tests it moved some heavy elements' by next to nothing, and Bi's in Bi₂Se₃ by over half.", "The remaining notes are on the crystal's structure and ground state.", "r²SCAN puts Cu's and Ag's filled d levels too high, so such a compound's gap is typically 0.6 to 1.1 eV too narrow, and can close."], "structure": {"cell": {"a": 8.169, "b": 7.024, "c": 6.703}, "sites": [["Cu", "4b", 0.2501, 0.1702, 0], ["Mg", "2a", 0, 0.3342, 0.4959], ["Sn", "2a", 0, 0.6694, 0.9969], ["Se", "2a", 0, 0.3198, 0.8822], ["Se", "2a", 0, 0.6851, 0.3819], ["Se", "4b", 0.2504, 0.1495, 0.3599]], "relaxed_in": "r²SCAN", "starting_structure": "a calculated one from the Open Quantum Materials Database"}, "values": {"sites": {"Sn": {"isomer_shift_mm_per_s": 1.85, "quadrupole_splitting_mm_per_s": -0.07, "Vzz_1e21_V_per_m2": 0.81, "asymmetry": 0.7, "Vzz_axis": "at 61° to its shortest bond (to Se)"}}}, "ground_state": {"method": "r²SCAN", "program": "dft", "energy_above_hull_meV_per_atom": 25, "magnetic_order": "none"}, "notes_on_the_results": {"notes": ["By Löwdin's projections, Sn's valence shell holds 1.33 s and 2.03 p electrons, of which the p orbital along the axis of Vzz holds 0.67 electrons, and the two across it 0.68 each on average. These counts move charge from anions to cations, so they compare only between sites with like neighbours, and to about 0.03 electron. In our tests an imbalance of under 0.2 electron followed the gradient poorly. In a few test crystals an s electron was worth about +3.6 mm/s of shift, and a p electron −0.4."]}, "run_times": {"this_property": ["r²SCAN single point with electric field gradients (16 atoms, 96 k-points): 42 s on 4 vCPUs (AMD EPYC).", "r²SCAN single point (16 atoms, 96 k-points): 52 s on 4 vCPUs (AMD EPYC).", "Together these used 6.3 vCPU-minutes."]}}